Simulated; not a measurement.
{"formula": "NbRh6Zn5", "space_group": "Cmmm", "property": "relaxed structure and formation energy", "method": {"name": "r²SCAN", "program": "dft", "known_error": "On alloys and other crystals with few anions or none in our tests, it missed measured formation enthalpies by 0.05 eV per atom and volumes by 1.5% on average. Its competing phases and elements may have used any of our builds. Put on one zero, their energies agreed within 0.13 meV per atom in nine of ten, but about one magnetic run in fifty ended in another state."}, "notes": ["A learned potential took the relaxation's first steps, and DFT finished it. No distortion of lower symmetry was looked for, except any that an order of spins or orbitals brings, so the crystal may be unstable against one.", "The hull is built from a list of measured and predicted phases of these elements, in the same method. Most of those were relaxed by a learned potential and then loosely by DFT, which in a few left the potential's cell as it was.", "In our tests the cohesive energies of 22 transition metals missed by 0.4 eV per atom on average, and a compound carries its elements' errors in proportion.", "The states at the Fermi level are averaged over about 0.1 eV.", "A label such as Rh1 counts that element's sites, in the structure's order.", "The formation energy is relative to bcc Nb, fcc Rh and hcp Zn.", "Our list of phases has no other structure of this formula, so none was compared."], "structure": {"cell": {"a": 4.274, "b": 12.727, "c": 6.047}, "sites": [["Nb", "2a", 0, 0, 0], ["Rh", "4l", 0, 0.5, 0.2536], ["Rh", "8n", 0, 0.1667, 0.2514], ["Zn", "2d", 0, 0, 0.5], ["Zn", "4i", 0, 0.3323, 0], ["Zn", "4j", 0, 0.3336, 0.5]], "relaxed_in": "r²SCAN", "before_relaxation": {"source": "a calculated one from the Alexandria database", "space_group": "Cmmm", "cell": {"a": 4.323, "b": 12.889, "c": 6.113}, "sites": [["Nb", "2a", 0, 0, 0], ["Rh", "4l", 0, 0.5, 0.2531], ["Rh", "8n", 0, 0.1667, 0.2513], ["Zn", "2d", 0, 0, 0.5], ["Zn", "4i", 0, 0.3324, 0], ["Zn", "4j", 0, 0.3336, 0.5]]}}, "values": {"formation_energy_eV_per_atom": -0.549, "energy_above_hull_meV_per_atom": 0, "cohesive_energy_eV_per_atom": 4.42, "band_gap_eV": 0.0, "states_at_fermi_level_per_eV_per_atom": 0.37, "unenhanced_sommerfeld_coefficient_mJ_per_K2_per_mol_of_atoms": 0.87, "density_g_per_cm3": 10.47, "volume_Å3_per_atom": 13.71, "magnetic_order": "none", "dimensions_of_bonding": 3, "is_polar": false, "nearest_neighbours_Å": {"Rh–Zn": 2.59, "Nb–Rh": 2.61}, "neighbours": {"Nb": "8 Rh (4 at 2.61 and 4 at 2.63 Å) and 6 Zn at 3.02 Å", "Rh1": "6 Zn (2 at 2.59, 2 at 2.61 and 2 at 2.63 Å), 2 Nb at 2.63 Å and 6 Rh (1 at 2.98, 4 at 3.01 and 1 at 3.07 Å)", "Rh2": "7 Zn (3 at 2.60, 2 at 2.61 and 2 at 2.62 Å), 1 Nb at 2.61 Å and 6 Rh (5 at 3.01 and 1 at 3.04 Å)", "Zn1": "8 Rh (4 at 2.60 and 4 at 2.61 Å), 4 Zn at 3.01 Å and 2 Nb at 3.02 Å", "Zn2": "8 Rh (2 at 2.60, 4 at 2.62 and 2 at 2.63 Å), 4 Zn (2 at 2.99 and 2 at 3.02 Å) and 2 Nb at 3.02 Å", "Zn3": "8 Rh (2 at 2.59, 2 at 2.60 and 4 at 2.61 Å) and 6 Zn (2 at 3.01 and 4 at 3.02 Å)"}, "lowest_mixture_of_other_formulas": [{"formula": "NbRh4Zn3", "space_group": "P4/mmm", "share_of_atoms": 0.667, "formation_energy_eV_per_atom": -0.595, "structure_is_from": "Alexandria"}, {"formula": "RhZn", "space_group": "Pm-3m", "share_of_atoms": 0.333, "formation_energy_eV_per_atom": -0.436, "structure_is_from": "the Materials Project"}], "energy_above_that_mixture_meV_per_atom": -7}, "notes_on_the_results": {"notes": ["The relaxed crystal is itself among the listed phases, one from Alexandria.", "No lower state came from starting with parallel spins."]}, "run_times": {"relaxation_and_ground_state": ["The learned potential PET-MAD, first guess at the structure, which DFT may not use (12 atoms): 19 s on 4 vCPUs (AMD EPYC).", "r²SCAN single point, 5 runs (12 atoms): from 12 s (192 k-points, light settings) to 30 s (540 k-points) on 4 vCPUs (AMD EPYC), summing to 1.7 min.", "r²SCAN relaxation, 2 runs (12 atoms): 12 s (216 k-points, 5 steps) and 15 s (540 k-points, 4 steps) on 16 vCPUs (AMD EPYC).", "r²SCAN single point with band energies (12 atoms, 270 k-points, bands at 220 k-points): 19 s on 16 vCPUs (AMD EPYC).", "Together these used 20 vCPU-minutes."]}}